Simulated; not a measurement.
{"step": "a step that breaks Si121–Si158 and Cl259–H260 and forms Si121–H260, Si158–H260 and Si166–Cl259, which the search gave in place of Si–Si + HCl → Si–Cl + H–Si", "site": "a vacancy of O", "place": "0.0 Å into the Si from interface 1, Si(001) under SiO₂", "stack": "SiO₂ on Si(001)", "model": "The clean cell has 258 atoms and is 12.2 × 12.2 Å in the plane. It repeats 18 Å of Si and 12 Å of amorphous SiO₂, with no vacuum. In the plane the Si has r²SCAN's lattice constant (a = 5.444 Å). The film is one small, fully bonded network of about 2.3 g/cm³, which stands in for the glass. The channel's atoms with one, two and three bonds to O number 2, 6 and 2 at interface 1, and 4, 5 and 2 at interface 2. The cell is one of 48 networks that were annealed by switching bonds under a model of springs, with six H atoms on chosen sorts of site. The learned potential PET-MAD relaxed the lowest, and r²SCAN chose among eight for a low energy, a clean gap, a small field in the channel and a usual density. The cell was aged until 47 anneals and pushes with PET-MAD proposed nothing that r²SCAN put 0.01 eV lower. r²SCAN then relaxed its atoms and its period. A real interface has many local structures, and this is only one.", "method": "Plane-wave PAW DFT in our DFT code, with waves that fade out about a cutoff of 510 eV and end at 561, the one k-point (¼, ¼, ¼) and 0.01 eV of Gaussian smearing. A model of springs sketched routes for this step, with its possible partners and the sides from which they meet. PET-MAD and another learned potential followed those, and proposed 2 routes. The meta-GGA r²SCAN took a single point at each one's top, and relaxed the ends of each, with all atoms free in a fixed lattice. It ran a climbing-image nudged elastic band of five inner images on 2 of them, and the one with about the lowest top is given, with a preference for the named bonds and for low ends. That path dipped under an end, so it was run again from the dip. The screened hybrid HSE06 then relaxed that route's ends and band again. The values in the double range-separated hybrid HISS are single points on HSE06's structures. The values in r²SCAN+rVV10 and the GGA RPBE are single points on r²SCAN's structures. The periodic images of each stage's fitted dipole are removed by this study's own model of layered dielectrics. Every functional's start, top and end were solved with a search for lower electronic states. This is one step at one site of one model, and another mechanism can be lower. The energies have no vibrations, tunnelling or temperature.", "known_errors": "Against 10 measured activation energies of H₂'s reaction with dangling bonds and of the H's loss, with zero-point terms, HSE06 was 0.35 eV off on average (16% of their size). That missed our marks, but beat predicting no change between like cases. The others' mean misses were: HISS 0.36 eV (17%), r²SCAN 0.39 eV (18%). At the Si and Ge of a channel, its barriers counted from H₂ in the gas were on average 0.33 eV too low (21%), and its energies to free an H atom 0.48 eV too high (18%). Some of the measured barriers count from H₂ dissolved in the oxide, which could move that first error by 0.1 eV (6%) either way. Those are all in Si, SiGe, SiC or SiO₂, and no other material's, passivant's or step's energy was checked. In 162 cases drawn at random, a wider search from another seed found a top over 0.1 eV lower in r²SCAN for 11, by up to 1.05 eV (65% of its barrier). In 124 cases, VASP's r²SCAN barrier on the same structures differed by 0.01 eV on average (0.9%). A site alone was relaxed once from the clean stack's structure, with no search for lower forms. ", "notes": ["The path was begun for the named step, so a more direct one between these ends can be much lower.", "In HSE06 and r²SCAN the step between the relaxed ends differs from its name, as Si158–H260 also forms, Si166–Cl259 also forms and Si158–Cl259 is parted at both ends."], "conventions": "The reaction energy is the end's less the start's. Each is this route's own local minimum, with the reactants or the products side by side, and their lowest form can lie well under it. Atoms keep their numbers in the clean stack, but for added ones and the site's own H, which follow those, and z runs across the layers. Each near atom is given in one periodic image, so a bond may cross the cell's edge. An IAO charge is an atom's charge in our DFT code's intrinsic atomic orbitals.", "bonds_in_HSE06": {"broken": ["Si121–Si158", "Cl259–H260"], "formed": ["Si121–H260", "Si158–H260", "Si166–Cl259"]}, "barrier_eV": {"HSE06": 1.18, "HISS": 1.27, "r²SCAN": 1.11, "r²SCAN+rVV10": 1.12, "RPBE": 1.16}, "reverse_barrier_eV": {"HSE06": 0.55, "HISS": 0.63, "r²SCAN": 0.57, "r²SCAN+rVV10": 0.55, "RPBE": 0.6}, "reaction_energy_eV": {"HSE06": 0.63, "HISS": 0.64, "r²SCAN": 0.54, "r²SCAN+rVV10": 0.56, "RPBE": 0.56}, "eV over the neutral site alone and HCl in the gas": {"start": {"HSE06": 0.95, "HISS": 0.89, "r²SCAN": 0.67, "r²SCAN+rVV10": 0.37, "RPBE": 1.53}, "top": {"HSE06": 2.13, "HISS": 2.16, "r²SCAN": 1.78, "r²SCAN+rVV10": 1.48, "RPBE": 2.69}, "end": {"HSE06": 1.58, "HISS": 1.52, "r²SCAN": 1.21, "r²SCAN+rVV10": 0.93, "RPBE": 2.09}}, "agreement_of_the_functionals": {"spread_of_the_barrier": "0.16 eV, or 14% of HSE06's barrier", "all_give_the_reaction_energy_one_sign": true}, "paths": {"HSE06": {"distance_along_it_angstrom": [0.0, 0.35, 1.97, 2.88, 3.87, 5.06, 6.07], "uncorrected_energy_eV": [0.0, 0.01, 0.58, 1.18, 0.74, 0.65, 0.63], "lengths_angstrom": {"Si121–Si158": [2.4, 2.4, 2.47, 2.7, 3.03, 3.09, 3.11], "Si121–H260": [3.43, 3.37, 2.28, 1.8, 1.67, 1.7, 1.71], "Si158–Cl259": [3.89, 3.83, 3.43, 3.17, 3.38, 3.32, 3.23], "Si158–H260": [2.78, 2.74, 2.25, 1.71, 1.55, 1.56, 1.56], "Si166–Cl259": [2.84, 2.85, 2.94, 2.91, 2.32, 2.22, 2.22], "Cl259–H260": [1.3, 1.3, 1.3, 1.73, 2.55, 2.8, 2.76]}}, "r²SCAN": {"distance_along_it_angstrom": [0.0, 0.68, 1.47, 2.85, 4.07, 5.53, 6.99], "uncorrected_energy_eV": [0.0, 0.04, 0.01, 0.47, 1.11, 0.58, 0.54], "lengths_angstrom": {"Si121–Si158": [2.39, 2.39, 2.4, 2.44, 2.69, 3.08, 3.11], "Si121–H260": [3.43, 4.02, 3.37, 2.48, 1.82, 1.7, 1.72], "Si158–Cl259": [3.92, 3.99, 3.87, 3.57, 3.16, 3.41, 3.23], "Si158–H260": [2.78, 3.34, 2.75, 2.4, 1.71, 1.56, 1.56], "Si166–Cl259": [2.86, 2.86, 2.88, 2.95, 2.9, 2.25, 2.23], "Cl259–H260": [1.31, 1.28, 1.3, 1.29, 1.74, 2.81, 2.8]}}}, "hydrogen's_vibrations_in_r²SCAN": {"moving_atoms_with_all_others_held": ["H260"], "harmonic_modes_per_cm": {"start": [489, 649, 2500], "top": ["494i", 850, 1474], "end": [760, 971, 1885]}, "zero_point_energy_to_add_eV": {"barrier": {"H": -0.081, "D": -0.058}, "reverse_barrier": {"H": -0.08, "D": -0.057}, "reaction_energy": {"H": -0.001, "D": -0.001}}}, "rates": {"about": "Estimates as (kT/h) exp(−barrier/kT), with any zero-point term above, and with no entropy or tunnelling. They are for atoms that already lie as at that end, so the supply of a reactant isn't in them. A barrier under 0.15 eV has none, nor has a path with no top between its ends, or an end that is held or that lies over a dip. The isotope ratio is from the harmonic partition functions of the modes above. An error of 0.1 eV is a factor of 18 at 125 °C, and of 6 at 400 °C.", "forward at 125 °C": {"log10_per_second": {"HSE06": -1.0, "HISS": -2.1, "r²SCAN": -0.1, "r²SCAN+rVV10": -0.2, "RPBE": -0.7}, "spread_in_decades": 2.0, "rate_over_that_with_D_for_every_moving_H": 2.4}, "forward at 400 °C": {"log10_per_second": {"HSE06": 4.9, "HISS": 4.2, "r²SCAN": 5.4, "r²SCAN+rVV10": 5.4, "RPBE": 5.1}, "spread_in_decades": 1.2, "rate_over_that_with_D_for_every_moving_H": 1.8}, "reverse at 125 °C": {"log10_per_second": {"HSE06": 7.0, "HISS": 6.0, "r²SCAN": 6.7, "r²SCAN+rVV10": 7.0, "RPBE": 6.3}, "spread_in_decades": 1.0, "rate_over_that_with_D_for_every_moving_H": 2.1}, "reverse at 400 °C": {"log10_per_second": {"HSE06": 9.6, "HISS": 9.0, "r²SCAN": 9.5, "r²SCAN+rVV10": 9.6, "RPBE": 9.3}, "spread_in_decades": 0.6, "rate_over_that_with_D_for_every_moving_H": 1.7}}, "electrons_in_HSE06": {"gap of Si, eV": 1.13, "start": {"iao_charges": {"Cl259": -0.19, "H260": 0.23, "Si158": 1.44, "Si121": 0.5}}, "top": {"iao_charges": {"Cl259": -0.46, "H260": 0.01, "Si158": 1.59, "Si121": 0.67}}, "end": {"iao_charges": {"Cl259": -0.44, "H260": -0.21, "Si158": 1.73, "Si121": 0.83}, "localised orbitals over the valence edge of Si": [{"eV": -2.25, "spin": "both", "filling": 1.0, "largest_shares": {"Cl259": 0.32}}]}}, "ends_in_HSE06": {"start": [{"atom": "Cl259", "bonds_angstrom": {"H260": 1.3}}, {"atom": "H260", "bonds_angstrom": {"Cl259": 1.3}}, {"atom": "Si158", "bonds_angstrom": {"O197": 1.606, "O238": 1.617, "O225": 1.64, "Si121": 2.395}, "bond_angles_degrees": [103.2, 105.5, 107.9, 108.4, 114.3, 117.2]}, {"atom": "Si121", "bonds_angstrom": {"O196": 1.635, "Si114": 2.369, "Si158": 2.395, "Si119": 2.429}, "bond_angles_degrees": [104.3, 106.2, 106.7, 107.7, 111.0, 120.8]}], "end": [{"atom": "Cl259", "bonds_angstrom": {"Si166": 2.216}}, {"atom": "H260", "bonds_angstrom": {"Si158": 1.565, "Si121": 1.714}, "bond_angles_degrees": [143.0]}, {"atom": "Si158", "bonds_angstrom": {"H260": 1.565, "O225": 1.577, "O197": 1.581, "O238": 1.584}, "bond_angles_degrees": [100.0, 104.5, 108.2, 111.2, 111.5, 119.6]}, {"atom": "Si121", "bonds_angstrom": {"O196": 1.584, "H260": 1.714, "Si114": 2.336, "Si119": 2.366}, "bond_angles_degrees": [94.7, 99.6, 109.2, 116.4, 117.0, 118.1]}]}, "near_atoms_in_HSE06_angstrom": {"start": {"H260": [0.64, -0.05, 1.82], "Si158": [-1.37, 0.91, 0.16], "Cl259": [1.6, -0.93, 1.89], "Si121": [-0.45, -0.69, -1.36], "O196": [0.01, -1.94, -0.41], "O225": [-0.61, 1.08, 1.61], "O197": [-1.5, 2.39, -0.44], "O238": [-2.85, 0.34, 0.45], "Si114": [1.38, -0.13, -2.76], "Si166": [0.53, -3.17, 0.5], "O222": [-2.37, -1.71, 1.92], "O247": [-0.27, -3.29, 1.91], "Si165": [-0.55, 1.88, 3.04], "H141": [1.35, 2.86, 2.5], "O251": [2.78, 1.79, 1.73], "O207": [2.15, -3.28, 0.58], "Si153": [-3.52, -0.99, 1.08], "Si119": [-2.27, -1.35, -2.83], "H132": [3.75, -0.78, -0.77], "Si130": [-1.85, 3.24, -1.78], "O140": [0.55, 3.05, 2.99], "O200": [-0.2, 0.7, 4.1], "Si151": [-1.65, -2.94, 2.65], "Si111": [0.09, 3.47, -3.06], "O243": [-1.96, 2.54, 3.44], "O193": [3.19, 0.28, 3.96], "Si149": [3.81, 1.36, 2.94], "Si104": [1.97, -2.05, -4.1], "O220": [2.93, -2.36, 4.66]}, "top, those over 0.1 Å from the start": {"H260": [0.0, 0.0, 0.0], "Si158": [-1.44, 0.89, 0.25], "Cl259": [1.35, -0.41, 0.99], "Si121": [-0.42, -0.89, -1.51], "O196": [-0.12, -2.24, -0.67], "O225": [-1.09, 1.14, 1.76], "O197": [-1.42, 2.24, -0.57], "O238": [-2.86, 0.14, 0.17], "O247": [-0.24, -3.13, 1.9], "H141": [1.37, 2.63, 2.41], "O251": [2.85, 1.89, 1.75], "O207": [2.19, -3.12, 0.63], "Si153": [-3.58, -1.05, 1.01], "H132": [3.84, -0.84, -0.82], "O140": [0.59, 2.92, 2.89], "O243": [-1.88, 2.7, 3.62], "O193": [3.09, 0.22, 3.83]}, "end, those over 0.1 Å from the start": {"H260": [-0.39, 0.34, -0.58], "Si158": [-1.33, 1.12, 0.4], "Cl259": [0.93, -0.91, 1.48], "Si121": [-0.36, -0.96, -1.7], "O196": [-0.14, -2.16, -0.7], "O225": [-0.55, 1.59, 1.69], "O197": [-1.65, 2.4, -0.47], "O238": [-2.6, 0.19, 0.56], "Si114": [1.49, -0.15, -2.88], "Si166": [0.63, -2.93, 0.62], "O222": [-2.5, -1.89, 2.04], "Si165": [-0.47, 1.97, 3.26], "H141": [1.03, 3.65, 3.05], "O251": [2.77, 1.64, 1.62], "O207": [2.29, -3.08, 0.59], "Si119": [-2.34, -1.33, -2.94], "O140": [0.8, 2.9, 3.59], "O200": [-0.34, 0.65, 4.15], "Si151": [-1.63, -3.06, 2.72], "O243": [-1.88, 2.69, 3.55], "O193": [3.06, 0.13, 3.81], "Si149": [3.73, 1.26, 2.88]}}, "other_routes_in_r²SCAN": ["Its top lies 0.00 eV over the given one's, and in it Si121–H260 also forms."], "run_times": ["r²SCAN relaxation in our DFT code (258 atoms): 66 s on 16 vCPUs (AMD EPYC).", "r²SCAN single point with a search for lower states in our DFT code, 5 runs (257 to 259 atoms): 109 to 443 s each on 16 vCPUs (AMD EPYC, Intel Xeon).", "sketches of the reaction's routes from a model of springs: 4 s on 2 vCPUs (AMD EPYC).", "searches for saddles and their ends with a learned potential, and not DFT (259 atoms): 45 s on one shared H100.", "r²SCAN single point in our DFT code, 2 runs (259 atoms): 83 to 138 s each on 16 vCPUs (Intel Xeon).", "r²SCAN relaxation of a reaction's end in our DFT code, 7 runs (257 to 259 atoms): 92 to 279 s each on 16 vCPUs (AMD EPYC, Intel Xeon).", "search of the reaction's routes with the learned potential PET-MAD (259 atoms): 1,155 s on 16 vCPUs (AMD EPYC).", "r²SCAN elastic band in our DFT code, 3 runs (259 atoms): 1,080 to 1,676 s each on 16 vCPUs (AMD EPYC, AMD EPYC 9755).", "HSE06 relaxation in our DFT code (258 atoms): 20 s on one H100.", "HSE06 single point with a search for lower states in our DFT code (258 atoms): 34 s on one H200.", "HSE06 relaxation of a reaction's end in our DFT code, 2 runs (259 atoms): 504 to 537 s each on 16 vCPUs (Intel Xeon, Intel Xeon 6975P-C).", "HSE06 elastic band in our DFT code (259 atoms): 2,288 s on 32 vCPUs (AMD EPYC).", "HSE06 single point with a search for lower states in our DFT code, 3 runs (259 atoms): 646 to 738 s each on 32 vCPUs (AMD EPYC, Intel Xeon).", "HSE06 relaxation of a reaction's end in our DFT code (257 atoms): 19 s on one H100.", "HSE06 single point with a search for lower states in our DFT code (257 atoms): 35 s on one H100.", "HISS single point with a search for lower states in our DFT code, 3 runs (259 atoms): 607 to 1,910 s each on 32 vCPUs (AMD EPYC, Intel Xeon).", "HISS single point with a search for lower states in our DFT code (258 atoms): 60 s on one H200.", "HISS single point with a search for lower states in our DFT code (257 atoms): 73 s on one H100.", "RPBE single point with a search for lower states in our DFT code, 5 runs (257 to 259 atoms): 65 to 180 s each on 16 vCPUs (AMD EPYC, Intel Xeon).", "r²SCAN+rVV10 single point with a search for lower states in our DFT code, 5 runs (257 to 259 atoms): 94 to 411 s each on 16 vCPUs (AMD EPYC, Intel Xeon).", "r²SCAN displacements of hydrogen in our DFT code, 3 runs (259 atoms): 139 to 512 s each on 16 vCPUs (AMD EPYC, Intel Xeon)."]}